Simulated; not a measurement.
{"formula": "CsHg(NO3)Cl2", "space_group": "P6_3/mmc", "property": "dielectric response", "method": {"name": "r²SCAN perturbation theory, at 0 K", "program": "dft", "known_error": "In our tests against measurements, in r²SCAN, electronic permittivities of main-group and closed-shell compounds were typically 4% too high (65 crystals)."}, "notes": ["The indices and the reflectance, at normal incidence, hold well below the gap and above the vibrations, and the polarisability is by Clausius and Mossotti's relation. A single permittivity is a mean over directions, and the single index and the reflectance follow from the mean electronic permittivity. The principal indices are listed lowest first, and the birefringence is their spread.", "Tensors have x along a and y in the plane of a and b, and a Born tensor is that of the atom at its site's listed position, with a row for each direction of the field.", "The listed frequencies are harmonic, at Γ and transverse, with each degenerate set given once. Stability away from Γ wasn't calculated.", "The values leave out spin–orbit coupling.", "The remaining notes are on the crystal's structure and ground state.", "The gap in r²SCAN is typically 20 to 30% too narrow, by our tests."], "caution": "Some of these results are doubtful; see the notes after them.", "values": {"static_permittivity": null, "electronic_permittivity": 2.74, "ionic_permittivity": null, "refractive_index": 1.65, "principal_refractive_indices": [1.638, 1.638, 1.685], "birefringence": 0.047, "reflectance_below_the_gap": 0.061, "electronic_polarisability_Å3_per_formula_unit": 15.3, "static_permittivity_tensor": null, "electronic_permittivity_tensor": [[2.68, 0, 0], [0, 2.68, 0], [0, 0, 2.84]], "born_charges_e": [{"site": "Cs", "mean": 1.36, "tensor": [[1.48, 0, 0], [0, 1.48, 0], [0, 0, 1.11]]}, {"site": "Hg", "mean": 1.86, "tensor": [[1.61, 0, 0], [0, 1.61, 0], [0, 0, 2.37]]}, {"site": "N", "mean": 1.81, "tensor": [[2.62, 0, 0], [0, 2.62, 0], [0, 0, 0.19]]}, {"site": "Cl", "mean": -0.82, "tensor": [[-0.65, 0, 0], [0, -0.65, 0], [0, 0, -1.17]]}, {"site": "O", "mean": -1.13, "tensor": [[-1.01, 0, 0], [0, -1.94, 0], [0, 0, -0.45]]}], "infrared_active_frequencies_cm-1": [13, 45, 61, 85, 130, 357, 715, 823, 1349], "permittivity_that_each_adds": null, "other_optical_frequencies_cm-1": [28, 35, 36, 37, 52, 75, 75, 90, 106, 114, 122, 129, 145, 312, 312, 370, 715, 823, 1066, 1066, 1350], "highest_polar_longitudinal_frequency_cm-1": 1383}, "measured": ["Measured: size of the birefringence 0.145 (at 546 nm)."], "structure": {"cell": {"a": 5.934, "c": 11.501}, "sites": [["Cs", "2a", 0, 0, 0], ["Hg", "2c", "1/3", "2/3", 0.25], ["N", "2d", "1/3", "2/3", 0.75], ["Cl", "4f", "1/3", "2/3", 0.0494], ["O", "6h", 0.7889, 0.5778, 0.25]], "relaxed_in": "r²SCAN", "starting_structure": "a calculated one from the Open Quantum Materials Database"}, "ground_state": {"method": "r²SCAN", "program": "dft", "energy_above_hull_meV_per_atom": 0, "magnetic_order": "none"}, "notes_on_the_results": {"notes": ["The static permittivity is too unsure to count as a result. A polar vibration, at 13 cm⁻¹, is too near zero to tell whether the crystal would distort, since for such a vibration a real frequency under 20 cm⁻¹ can't be told from an imaginary one. As calculated, the static permittivity would be 12.0 in the plane of a and b and 34.4 along c, with a mean of 19.5. The polar vibrations' mean frequency, weighted by what each adds and taken over inverse squares, is only roughly 16 cm⁻¹.", "The lowest optical vibration's kinetic energy is 70% Cs and 12% Hg, and the highest one's 72% N and 28% O.", "The structure's symmetry forbids piezoelectricity."]}, "run_times": {"this_property": ["r²SCAN DFPT Γ-point phonons, permittivity and Born charges with their ground state (16 atoms, 32 k-points, further k-points of its own for the field's response): 32 s on 16 vCPUs (AMD EPYC)."]}}